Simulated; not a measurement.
{"material": "amorphous B₀.₈Mg₀.₂O₁.₄ on InAs", "family": "amorphous insulators on silicon, germanium and other cubic channels", "design": {"channel": "InAs", "host": "B", "guest": "Mg", "share": 0.2, "nitrogen": 0}, "what": "one periodic stack of amorphous B₀.₈Mg₀.₂O₁.₄ and InAs(001), with two interfaces", "formula": "In48Mg16As40B64O124", "method": "A stack is periodic, with two abrupt interfaces on InAs(001), and has no native oxide, interlayer, hydrogen or fixed charge. Both of the channel's faces end in In. The insulator has just enough extra anions to take the electrons of the faces' cut bonds. The insulator was melted and quenched between the faces by the learned potential PET-MAD, with every mass set to 25 u, under restraints that keep the channel whole, its back bonds free of anions, the anions apart and the film unpolarised. Then r²SCAN relaxed it for up to about eight steps at one k-point, with the channel's inner planes held, and lined up the two sides by the potentials at their atoms. The insulator's edges are medians over 6 cells of the glass alone, which PET-MAD quenched and r²SCAN relaxed. They are from PBE0 with 1/ε∞ of exact exchange, in one snapshot of PET-MAD's zero-point and 300 K vibrations. The channel's edges are HSE06's at r²SCAN's lattice, with the valence edge raised as spin–orbit coupling raises r²SCAN's. The code is our DFT code, but for the channel's lattice and spin–orbit shift and the glass's ε∞, which are VASP's.", "check_against_measurements": {"summary": "This method failed its check, against internal photoemission from one group on 12 channels and photoemission from seven groups on silicon. Between channels, a change in the insulator's conduction edge over the channel's valence edge was 0.68 eV off (root mean square), where 0.5 was allowed and predicting no change gives 0.70. A change of insulator was 0.69 eV off for electrons, against 0.64, and 0.87 for holes, against 0.92. Without silica, both were about twice as far off as predicting no change. Against internal photoemission, the conduction edges of insulators other than silica lay 0.5 eV too low on silicon, on average, and 0.5 eV too high on germanium. Barriers for holes were 0.7 eV too high on average, and Al₂O₃'s and HfO₂'s on silicon 0.9 to 2.3 eV too high. Nine of the alloy channels weren't compared, SiGe among them. The channel's gap, which the barrier for electrons subtracts, is unchecked, as are the density, the permittivity and the bonds.", "properties": {}}, "caveats": ["The potential feels no long-range field, and it sets where the ions near the interface end up, and so the interface's dipole. Melting eight pairs again in r²SCAN moved their mean barriers by up to 0.7 eV, and the standard errors leave that out.", "A stack has a gap if r²SCAN gives it over 0.3 eV at its one k-point. The others are averaged in, and the mean is unsound if they are the majority.", "By our own rule, a cell is partly crystallised if its cations' strongest Bragg peak is over half a perfect crystal's. Glassy ones have 0.15 to 0.4 of it, and some lie between.", "The hybrid's gaps of these glasses can miss those of real films by about 2 eV either way. Silica's is 9.9 eV against a measured 8.9 (Afanas'ev and Stesmans, 2000)."], "this_stack": {"electron_barrier_ev": 5.075, "hole_barrier_ev": 3.63, "r2scan_gap_at_one_k_point_ev": 0.993}, "mean_of_all_stacks": {"electron_barrier_ev": 4.958, "hole_barrier_ev": 3.749, "percent_with_a_gap": 100.0}, "partly_crystallised": false, "strongest_bragg_peak_of_the_cations": 0.129, "mean_atom_of_the_channel_faces": {"bonds_to_insulator_anions": 2.625, "bonds_to_insulator_cations": 0.312, "bonds_along_the_face": 0.0, "share_with_under_four_bonds": 0.0}, "largest_force_left_ev_angstrom": 0.065, "quench_ps": 14.1, "structure_from_learned_potential": {"lattice_angstrom": [[12.219, 0.0, 0.0], [0.0, 12.219, 0.0], [0.0, 0.0, 36.272]], "sites_fractional": [["In", 0.9899, 0.9959, 0.4267], ["In", 0.2593, 0.2631, 0.4148], ["In", 0.9974, 0.5112, 0.4295], ["In", 0.2806, 0.7741, 0.4208], ["In", 0.4825, 0.9877, 0.4164], ["In", 0.745, 0.2615, 0.42], ["In", 0.4904, 0.505, 0.416], ["In", 0.7332, 0.7478, 0.419], ["As", 0.1216, 0.3928, 0.3817], ["As", 0.3826, 0.1323, 0.3759], ["As", 0.1227, 0.8742, 0.3832], ["As", 0.3692, 0.6312, 0.3757], ["As", 0.6255, 0.385, 0.3772], ["As", 0.8733, 0.1273, 0.3827], ["As", 0.6228, 0.8786, 0.3771], ["As", 0.8735, 0.6252, 0.3811], ["In", 0.0022, 0.2521, 0.3397], ["In", 0.2453, 0.0002, 0.339], ["In", 0.0013, 0.7496, 0.3391], ["In", 0.2472, 0.5013, 0.3357], ["In", 0.5069, 0.2561, 0.3354], ["In", 0.7547, 0.0055, 0.3373], ["In", 0.5006, 0.75, 0.3352], ["In", 0.7559, 0.505, 0.3364], ["As", 0.125, 0.125, 0.2948], ["As", 0.375, 0.375, 0.2948], ["As", 0.125, 0.625, 0.2948], ["As", 0.375, 0.875, 0.2948], ["As", 0.625, 0.125, 0.2948], ["As", 0.875, 0.375, 0.2948], ["As", 0.625, 0.625, 0.2948], ["As", 0.875, 0.875, 0.2948], ["In", 0.0, 0.0, 0.2526], ["In", 0.25, 0.25, 0.2526], ["In", 0.0, 0.5, 0.2526], ["In", 0.25, 0.75, 0.2526], ["In", 0.5, 0.0, 0.2526], ["In", 0.75, 0.25, 0.2526], ["In", 0.5, 0.5, 0.2526], ["In", 0.75, 0.75, 0.2526], ["As", 0.125, 0.375, 0.2105], ["As", 0.375, 0.125, 0.2105], ["As", 0.125, 0.875, 0.2105], ["As", 0.375, 0.625, 0.2105], ["As", 0.625, 0.375, 0.2105], ["As", 0.875, 0.125, 0.2105], ["As", 0.625, 0.875, 0.2105], ["As", 0.875, 0.625, 0.2105], ["In", 0.0, 0.25, 0.1684], ["In", 0.25, 0.0, 0.1684], ["In", 0.0, 0.75, 0.1684], ["In", 0.25, 0.5, 0.1684], ["In", 0.5, 0.25, 0.1684], ["In", 0.75, 0.0, 0.1684], ["In", 0.5, 0.75, 0.1684], ["In", 0.75, 0.5, 0.1684], ["As", 0.125, 0.125, 0.1263], ["As", 0.375, 0.375, 0.1263], ["As", 0.125, 0.625, 0.1263], ["As", 0.375, 0.875, 0.1263], ["As", 0.625, 0.125, 0.1263], ["As", 0.875, 0.375, 0.1263], ["As", 0.625, 0.625, 0.1263], ["As", 0.875, 0.875, 0.1263], ["In", 0.0003, 0.9998, 0.0819], ["In", 0.2483, 0.2506, 0.0845], ["In", 0.0005, 0.5031, 0.0867], ["In", 0.2536, 0.7467, 0.0836], ["In", 0.5006, 0.9981, 0.0864], ["In", 0.7575, 0.2435, 0.0853], ["In", 0.4929, 0.5074, 0.0852], ["In", 0.7557, 0.7467, 0.0853], ["As", 0.1333, 0.3924, 0.0447], ["As", 0.3649, 0.1082, 0.0441], ["As", 0.1193, 0.8614, 0.0411], ["As", 0.3966, 0.6446, 0.0405], ["As", 0.6317, 0.3815, 0.0477], ["As", 0.871, 0.1246, 0.0376], ["As", 0.6507, 0.8984, 0.0454], ["As", 0.8888, 0.6319, 0.0435], ["In", 0.9901, 0.2785, 0.0082], ["In", 0.2603, 0.9611, 0.0], ["In", 0.9955, 0.7491, 0.99], ["In", 0.2609, 0.5211, 0.0032], ["In", 0.5133, 0.234, 0.018], ["In", 0.7428, 0.0079, 0.9868], ["In", 0.5399, 0.7924, 0.9985], ["In", 0.7652, 0.4979, 0.0074], ["O", 0.8363, 0.0282, 0.9372], ["B", 0.5996, 0.9785, 0.5609], ["O", 0.815, 0.157, 0.537], ["O", 0.8079, 0.1805, 0.8666], ["O", 0.3633, 0.3996, 0.982], ["O", 0.1094, 0.5925, 0.6154], ["O", 0.6939, 0.4118, 0.6781], ["O", 0.6094, 0.1341, 0.9757], ["O", 0.7781, 0.8955, 0.6344], ["B", 0.2572, 0.7355, 0.4978], ["O", 0.2033, 0.2089, 0.4709], ["O", 0.7011, 0.02, 0.5641], ["Mg", 0.9141, 0.1733, 0.5834], ["O", 0.9576, 0.3448, 0.9227], ["O", 0.8956, 0.6671, 0.9516], ["O", 0.9992, 0.1781, 0.6825], ["O", 0.7085, 0.8621, 0.801], ["O", 0.5549, 0.7726, 0.4897], ["O", 0.5537, 0.165, 0.911], ["O", 0.9443, 0.3021, 0.5476], ["B", 0.2408, 0.0212, 0.9165], ["O", 0.7005, 0.5625, 0.6373], ["O", 0.6556, 0.8739, 0.957], ["O", 0.3695, 0.0469, 0.5302], ["O", 0.3948, 0.3318, 0.8456], ["B", 0.5682, 0.0662, 0.8922], ["O", 0.5797, 0.5806, 0.4975], ["O", 0.3552, 0.3509, 0.5095], ["Mg", 0.682, 0.9676, 0.7587], ["Mg", 0.0677, 0.2525, 0.5057], ["B", 0.4236, 0.5205, 0.6695], ["B", 0.35, 0.8437, 0.6217], ["O", 0.8367, 0.5089, 0.8259], ["Mg", 0.6718, 0.2312, 0.8434], ["B", 0.6657, 0.3993, 0.9083], ["O", 0.2945, 0.6688, 0.5702], ["O", 0.5035, 0.2874, 0.7023], ["O", 0.3299, 0.9401, 0.6409], ["B", 0.7484, 0.3276, 0.6939], ["B", 0.9532, 0.4106, 0.5599], ["Mg", 0.3257, 0.363, 0.5627], ["B", 0.8359, 0.3956, 0.8264], ["O", 0.0571, 0.7916, 0.8816], ["B", 0.3967, 0.3446, 0.952], ["O", 0.1768, 0.1884, 0.8481], ["O", 0.8665, 0.3809, 0.9794], ["O", 0.8876, 0.2505, 0.4863], ["B", 0.099, 0.2205, 0.8707], ["O", 0.0893, 0.2636, 0.9634], ["O", 0.8559, 0.3858, 0.4397], ["O", 0.8749, 0.4847, 0.551], ["O", 0.149, 0.7549, 0.6484], ["O", 0.9035, 0.9937, 0.832], ["O", 0.3697, 0.3558, 0.9164], ["Mg", 0.4276, 0.9236, 0.4965], ["B", 0.7172, 0.1383, 0.5584], ["O", 0.2761, 0.985, 0.8037], ["O", 0.2286, 0.0366, 0.9529], ["O", 0.6276, 0.702, 0.5463], ["B", 0.4943, 0.0757, 0.7622], ["O", 0.5689, 0.1318, 0.7388], ["B", 0.8644, 0.3723, 0.9411], ["B", 0.9316, 0.2306, 0.7047], ["O", 0.9268, 0.2271, 0.7416], ["O", 0.5705, 0.6523, 0.4374], ["O", 0.2992, 0.6856, 0.4685], ["B", 0.8073, 0.7923, 0.7293], ["O", 0.402, 0.5009, 0.5737], ["B", 0.5658, 0.6677, 0.4741], ["B", 0.3231, 1.0, 0.7715], ["O", 0.1161, 0.8044, 0.9442], ["Mg", 0.0527, 0.0941, 0.645], ["B", 0.3124, 0.5587, 0.5724], ["B", 0.2931, 0.8562, 0.7168], ["B", 0.0585, 0.2999, 0.9306], ["B", 0.1613, 0.223, 0.5829], ["B", 0.2877, 0.2036, 0.6368], ["O", 0.5881, 0.4573, 0.9275], ["O", 0.37, 0.8983, 0.4457], ["O", 0.9449, 0.6511, 0.8547], ["O", 0.0208, 0.3838, 0.4736], ["O", 0.9983, 0.9477, 0.9189], ["B", 0.1212, 0.845, 0.6735], ["B", 0.9489, 0.7468, 0.6806], ["O", 0.5041, 0.5989, 0.8756], ["Mg", 0.5898, 0.6128, 0.9277], ["O", 0.7496, 0.1996, 0.5948], ["O", 0.3301, 0.7952, 0.5222], ["O", 0.5483, 0.9754, 0.9147], ["B", 0.1876, 0.7186, 0.9504], ["O", 0.4015, 0.3847, 0.4454], ["B", 0.5908, 0.7865, 0.5256], ["B", 0.8567, 0.6155, 0.8337], ["O", 0.4337, 0.2011, 0.5647], ["B", 0.7129, 0.4542, 0.6434], ["O", 0.7924, 0.7284, 0.4717], ["O", 0.0716, 0.1766, 0.5969], ["O", 0.579, 0.2929, 0.5973], ["B", 0.79, 0.6553, 0.9459], ["O", 0.2311, 0.1091, 0.6454], ["Mg", 0.4829, 0.4257, 0.8845], ["B", 0.92, 0.3422, 0.4666], ["O", 0.4837, 0.7121, 0.9497], ["B", 0.3767, 0.7176, 0.6743], ["O", 0.6873, 0.5174, 0.547], ["B", 0.6276, 0.8999, 0.9216], ["B", 0.9181, 0.9532, 0.9457], ["B", 0.2363, 0.9958, 0.6458], ["O", 0.3861, 0.0965, 0.7635], ["Mg", 0.5807, 0.9218, 0.8286], ["O", 0.7329, 0.8706, 0.7207], ["B", 0.4211, 0.3146, 0.678], ["O", 0.9804, 0.6627, 0.6581], ["O", 0.9136, 0.3431, 0.8483], ["B", 0.9587, 0.7491, 0.873], ["O", 0.4473, 0.2182, 0.4779], ["B", 0.7722, 0.7736, 0.7962], ["B", 0.549, 0.1803, 0.9477], ["O", 0.8653, 0.8096, 0.8832], ["O", 0.1538, 0.6416, 0.9754], ["O", 0.7719, 0.3908, 0.9217], ["O", 0.3732, 0.7892, 0.7027], ["O", 0.7376, 0.6837, 0.9114], ["O", 0.5269, 0.0451, 0.4691], ["B", 0.8396, 0.2633, 0.5223], ["O", 0.7584, 0.3471, 0.5259], ["O", 0.3665, 0.6081, 0.6819], ["B", 0.5021, 0.6906, 0.8585], ["O", 0.2133, 0.4933, 0.5721], ["B", 0.5803, 0.2286, 0.7198], ["O", 0.5101, 0.0281, 0.5773], ["O", 0.1493, 0.7447, 0.5068], ["O", 0.7636, 0.3329, 0.8077], ["Mg", 0.2947, 0.2464, 0.8844], ["B", 0.4083, 0.3289, 0.4782], ["O", 0.3831, 0.7508, 0.638], ["O", 0.7789, 0.0821, 0.7851], ["O", 0.617, 0.185, 0.5444], ["B", 0.3233, 0.7697, 0.5595], ["O", 0.3809, 0.4175, 0.6761], ["O", 0.9931, 0.1791, 0.8719], ["O", 0.1849, 0.2416, 0.5465], ["O", 0.3734, 0.2318, 0.6581], ["B", 0.8439, 0.0365, 0.8081], ["B", 0.0582, 0.7156, 0.4854], ["O", 0.3039, 0.0857, 0.8944], ["O", 0.0599, 0.6301, 0.4624], ["B", 0.6308, 0.5977, 0.5308], ["O", 0.8326, 0.7567, 0.7641], ["O", 0.054, 0.085, 0.474], ["B", 0.4647, 0.2876, 0.8241], ["O", 0.851, 0.3019, 0.6866], ["O", 0.4745, 0.2587, 0.9615], ["O", 0.3429, 0.8517, 0.584], ["Mg", 0.2257, 0.0321, 0.8482], ["B", 0.4342, 0.0847, 0.5568], ["B", 0.8795, 0.7979, 0.4689], ["Mg", 0.7936, 0.2417, 0.7651], ["O", 0.9085, 0.8979, 0.978], ["O", 0.2502, 0.2611, 0.6065], ["O", 0.0366, 0.4363, 0.5827], ["O", 0.6318, 0.2086, 0.4564], ["O", 0.1801, 0.9404, 0.8961], ["B", 0.8991, 0.2401, 0.8617], ["O", 0.9141, 0.0384, 0.6154], ["O", 0.6011, 0.0639, 0.8575], ["O", 0.1437, 0.1195, 0.4168], ["B", 0.6916, 0.2921, 0.6031], ["O", 0.3775, 0.8445, 0.9783], ["Mg", 0.3102, 0.188, 0.5115], ["O", 0.1348, 0.9523, 0.6516], ["B", 0.6028, 0.6064, 0.6517], ["O", 0.6316, 0.356, 0.8759], ["O", 0.8719, 0.8799, 0.4427], ["O", 0.8478, 0.7349, 0.6986], ["O", 0.1306, 0.2875, 0.9003], ["O", 0.7447, 0.3813, 0.6164], ["O", 0.0063, 0.8394, 0.685], ["B", 0.5413, 0.1577, 0.4674], ["O", 0.5207, 0.5278, 0.652], ["O", 0.1879, 0.8547, 0.7056], ["Mg", 0.7128, 0.8015, 0.6702], ["B", 0.5456, 0.2287, 0.5686], ["B", 0.7724, 0.4487, 0.54], ["O", 0.2924, 0.7157, 0.9359], ["O", 0.9727, 0.7878, 0.49], ["O", 0.6894, 0.2667, 0.7216], ["B", 0.3817, 0.7591, 0.953], ["B", 0.7643, 0.7811, 0.8935], ["O", 0.544, 0.2459, 0.8079], ["O", 0.5953, 0.7067, 0.6647], ["O", 0.543, 0.9945, 0.7818], ["B", 0.8436, 0.9666, 0.6238], ["O", 0.7094, 0.6132, 0.9688], ["O", 0.7807, 0.6941, 0.8233], ["B", 0.0886, 0.8714, 0.9091], ["Mg", 0.8928, 0.0443, 0.8839], ["O", 0.5718, 0.8896, 0.5386], ["O", 0.5034, 0.7837, 0.8447], ["B", 0.1344, 0.1319, 0.4535], ["B", 0.1163, 0.5129, 0.5901], ["O", 0.3279, 0.9239, 0.7441], ["B", 0.0806, 0.6716, 0.6403], ["O", 0.6821, 0.8579, 0.891]]}, "structure_after_r2scan": {"lattice_angstrom": [[12.219, 0.0, 0.0], [0.0, 12.219, 0.0], [0.0, 0.0, 36.272]], "sites_fractional": [["In", 0.99, 0.9974, 0.4249], ["In", 0.2649, 0.2599, 0.4148], ["In", 0.0029, 0.5078, 0.426], ["In", 0.2762, 0.7586, 0.4214], ["In", 0.4767, 0.9782, 0.4168], ["In", 0.7463, 0.2562, 0.4237], ["In", 0.4901, 0.4958, 0.4163], ["In", 0.7369, 0.7382, 0.4171], ["As", 0.1249, 0.3853, 0.3808], ["As", 0.3826, 0.1264, 0.3757], ["As", 0.1243, 0.8692, 0.3837], ["As", 0.372, 0.6244, 0.3755], ["As", 0.6279, 0.3777, 0.3784], ["As", 0.8697, 0.1264, 0.3824], ["As", 0.6226, 0.8743, 0.3781], ["As", 0.8769, 0.6218, 0.3785], ["In", 0.9998, 0.2497, 0.3398], ["In", 0.243, 0.997, 0.3394], ["In", 0.0019, 0.7505, 0.3386], ["In", 0.2466, 0.4993, 0.3355], ["In", 0.5064, 0.2542, 0.336], ["In", 0.7519, 0.0031, 0.3377], ["In", 0.5004, 0.7489, 0.3356], ["In", 0.7526, 0.5015, 0.3366], ["As", 0.125, 0.125, 0.2948], ["As", 0.375, 0.375, 0.2948], ["As", 0.125, 0.625, 0.2948], ["As", 0.375, 0.875, 0.2948], ["As", 0.625, 0.125, 0.2948], ["As", 0.875, 0.375, 0.2948], ["As", 0.625, 0.625, 0.2948], ["As", 0.875, 0.875, 0.2948], ["In", 0.0, 0.0, 0.2526], ["In", 0.25, 0.25, 0.2526], ["In", 0.0, 0.5, 0.2526], ["In", 0.25, 0.75, 0.2526], ["In", 0.5, 0.0, 0.2526], ["In", 0.75, 0.25, 0.2526], ["In", 0.5, 0.5, 0.2526], ["In", 0.75, 0.75, 0.2526], ["As", 0.125, 0.375, 0.2105], ["As", 0.375, 0.125, 0.2105], ["As", 0.125, 0.875, 0.2105], ["As", 0.375, 0.625, 0.2105], ["As", 0.625, 0.375, 0.2105], ["As", 0.875, 0.125, 0.2105], ["As", 0.625, 0.875, 0.2105], ["As", 0.875, 0.625, 0.2105], ["In", 0.0, 0.25, 0.1684], ["In", 0.25, 0.0, 0.1684], ["In", 0.0, 0.75, 0.1684], ["In", 0.25, 0.5, 0.1684], ["In", 0.5, 0.25, 0.1684], ["In", 0.75, 0.0, 0.1684], ["In", 0.5, 0.75, 0.1684], ["In", 0.75, 0.5, 0.1684], ["As", 0.125, 0.125, 0.1263], ["As", 0.375, 0.375, 0.1263], ["As", 0.125, 0.625, 0.1263], ["As", 0.375, 0.875, 0.1263], ["As", 0.625, 0.125, 0.1263], ["As", 0.875, 0.375, 0.1263], ["As", 0.625, 0.625, 0.1263], ["As", 0.875, 0.875, 0.1263], ["In", 0.9994, 0.999, 0.0808], ["In", 0.247, 0.2508, 0.0841], ["In", 0.9998, 0.5033, 0.086], ["In", 0.2499, 0.7498, 0.0825], ["In", 0.4985, 0.9991, 0.0855], ["In", 0.7574, 0.2425, 0.0843], ["In", 0.4926, 0.5069, 0.0846], ["In", 0.7538, 0.7482, 0.0844], ["As", 0.1283, 0.3888, 0.0434], ["As", 0.358, 0.1048, 0.0426], ["As", 0.11, 0.8558, 0.0388], ["As", 0.3902, 0.6398, 0.0393], ["As", 0.6266, 0.3762, 0.0462], ["As", 0.8643, 0.1189, 0.0357], ["As", 0.6423, 0.893, 0.0435], ["As", 0.8816, 0.6266, 0.0419], ["In", 0.9834, 0.2749, 0.007], ["In", 0.2535, 0.9572, 0.9981], ["In", 0.9786, 0.7388, 0.9866], ["In", 0.2508, 0.5182, 0.0015], ["In", 0.507, 0.23, 0.0162], ["In", 0.7287, 0.9988, 0.9846], ["In", 0.529, 0.7808, 0.9974], ["In", 0.7587, 0.4905, 0.0053], ["O", 0.8202, 0.0182, 0.9347], ["B", 0.5876, 0.9658, 0.5573], ["O", 0.7993, 0.1465, 0.53], ["O", 0.7913, 0.1642, 0.8635], ["O", 0.3529, 0.4017, 0.9778], ["O", 0.0631, 0.5541, 0.6148], ["O", 0.6861, 0.3664, 0.6777], ["O", 0.5947, 0.128, 0.973], ["O", 0.7504, 0.8858, 0.6337], ["B", 0.2723, 0.7179, 0.4966], ["O", 0.2015, 0.2101, 0.4692], ["O", 0.6899, 0.0059, 0.5577], ["Mg", 0.9039, 0.1454, 0.5769], ["O", 0.9326, 0.3028, 0.9207], ["O", 0.8748, 0.6574, 0.9484], ["O", 0.9934, 0.1332, 0.6793], ["O", 0.6895, 0.8475, 0.8011], ["O", 0.5691, 0.757, 0.4865], ["O", 0.5287, 0.1546, 0.9092], ["O", 0.9334, 0.2827, 0.5415], ["B", 0.2216, 0.0012, 0.9134], ["O", 0.6944, 0.5296, 0.6424], ["O", 0.6396, 0.8632, 0.9549], ["O", 0.3569, 0.0355, 0.5298], ["O", 0.3812, 0.3058, 0.8435], ["B", 0.5466, 0.0554, 0.8911], ["O", 0.5983, 0.5668, 0.4979], ["O", 0.3489, 0.3453, 0.5105], ["Mg", 0.6558, 0.9507, 0.7586], ["Mg", 0.068, 0.25, 0.505], ["B", 0.4119, 0.4741, 0.6674], ["B", 0.3406, 0.8053, 0.6238], ["O", 0.8142, 0.4915, 0.8222], ["Mg", 0.6546, 0.2131, 0.8404], ["B", 0.6484, 0.3793, 0.9057], ["O", 0.2848, 0.6452, 0.5671], ["O", 0.4939, 0.2419, 0.6986], ["O", 0.3166, 0.8982, 0.644], ["B", 0.7348, 0.2735, 0.6898], ["B", 0.9505, 0.3873, 0.5571], ["Mg", 0.3232, 0.3463, 0.5652], ["B", 0.8175, 0.3785, 0.8234], ["O", 0.0339, 0.7754, 0.8784], ["B", 0.3809, 0.3373, 0.9495], ["O", 0.1636, 0.171, 0.8455], ["O", 0.8584, 0.3739, 0.9766], ["O", 0.8501, 0.2625, 0.4801], ["B", 0.0829, 0.2021, 0.8672], ["O", 0.082, 0.2621, 0.9618], ["O", 0.8645, 0.3915, 0.4334], ["O", 0.8734, 0.466, 0.5547], ["O", 0.1242, 0.7149, 0.6473], ["O", 0.8839, 0.9707, 0.8306], ["O", 0.3519, 0.3402, 0.9138], ["Mg", 0.4191, 0.9161, 0.4967], ["B", 0.7055, 0.1245, 0.5531], ["O", 0.2521, 0.9606, 0.8008], ["O", 0.205, 0.0161, 0.9496], ["O", 0.6197, 0.6956, 0.5469], ["B", 0.4677, 0.0348, 0.7594], ["O", 0.5501, 0.0865, 0.7365], ["B", 0.846, 0.348, 0.9395], ["B", 0.9195, 0.1851, 0.6994], ["O", 0.913, 0.2001, 0.7359], ["O", 0.5878, 0.6317, 0.4366], ["O", 0.3184, 0.6691, 0.4679], ["B", 0.7802, 0.7747, 0.7287], ["O", 0.4024, 0.4845, 0.5752], ["B", 0.5834, 0.6507, 0.4734], ["B", 0.2972, 0.9568, 0.7681], ["O", 0.0946, 0.7912, 0.9407], ["Mg", 0.0399, 0.0571, 0.6388], ["B", 0.311, 0.5398, 0.5767], ["B", 0.262, 0.8083, 0.7167], ["B", 0.0413, 0.2787, 0.9285], ["B", 0.1522, 0.199, 0.5808], ["B", 0.2759, 0.1626, 0.634], ["O", 0.5706, 0.4386, 0.9242], ["O", 0.3643, 0.8868, 0.4456], ["O", 0.9214, 0.6342, 0.8521], ["O", 0.0113, 0.3783, 0.4754], ["O", 0.978, 0.9337, 0.9152], ["B", 0.098, 0.8114, 0.6702], ["B", 0.9234, 0.7217, 0.68], ["O", 0.48, 0.5793, 0.8745], ["Mg", 0.5681, 0.5944, 0.9269], ["O", 0.7431, 0.1785, 0.5899], ["O", 0.3404, 0.7749, 0.523], ["O", 0.5288, 0.9647, 0.9137], ["B", 0.173, 0.7128, 0.9484], ["O", 0.3951, 0.3768, 0.4456], ["B", 0.5865, 0.7754, 0.5235], ["B", 0.8328, 0.5975, 0.8317], ["O", 0.4237, 0.1891, 0.5639], ["B", 0.7067, 0.4202, 0.6451], ["O", 0.8083, 0.7157, 0.4679], ["O", 0.0597, 0.1499, 0.5918], ["O", 0.5739, 0.2711, 0.5968], ["B", 0.769, 0.6437, 0.9436], ["O", 0.2171, 0.0675, 0.6387], ["Mg", 0.4658, 0.4075, 0.8812], ["B", 0.9108, 0.3467, 0.4642], ["O", 0.4678, 0.701, 0.948], ["B", 0.3451, 0.6657, 0.6735], ["O", 0.6898, 0.5161, 0.5528], ["B", 0.6082, 0.8888, 0.92], ["B", 0.9013, 0.9421, 0.943], ["B", 0.2221, 0.9551, 0.6437], ["O", 0.3603, 0.0471, 0.7536], ["Mg", 0.5623, 0.9018, 0.8307], ["O", 0.7032, 0.8508, 0.7203], ["B", 0.4118, 0.2657, 0.6742], ["O", 0.9533, 0.6305, 0.6606], ["O", 0.8939, 0.3295, 0.8466], ["B", 0.9352, 0.7325, 0.8706], ["O", 0.4381, 0.2108, 0.4783], ["B", 0.7497, 0.7569, 0.7957], ["B", 0.5295, 0.1719, 0.946], ["O", 0.8419, 0.793, 0.8805], ["O", 0.1424, 0.6357, 0.9738], ["O", 0.7513, 0.3649, 0.9213], ["O", 0.3307, 0.7279, 0.7037], ["O", 0.7132, 0.6708, 0.9095], ["O", 0.5161, 0.0371, 0.4695], ["B", 0.823, 0.2577, 0.5194], ["O", 0.7447, 0.3406, 0.5296], ["O", 0.3414, 0.5542, 0.6775], ["B", 0.4771, 0.6723, 0.8583], ["O", 0.2168, 0.4715, 0.5835], ["B", 0.5673, 0.1821, 0.7174], ["O", 0.5015, 0.0159, 0.5754], ["O", 0.1629, 0.7356, 0.5022], ["O", 0.751, 0.3121, 0.8034], ["Mg", 0.2794, 0.2264, 0.883], ["B", 0.4009, 0.3228, 0.4792], ["O", 0.3613, 0.7067, 0.6384], ["O", 0.7615, 0.06, 0.7833], ["O", 0.6036, 0.173, 0.5411], ["B", 0.326, 0.745, 0.5598], ["O", 0.3727, 0.3677, 0.6694], ["O", 0.9772, 0.1614, 0.8656], ["O", 0.1804, 0.2253, 0.5453], ["O", 0.3647, 0.1798, 0.6553], ["B", 0.8234, 0.0119, 0.8068], ["B", 0.0738, 0.7105, 0.4797], ["O", 0.288, 0.0641, 0.8917], ["O", 0.0813, 0.6327, 0.4532], ["B", 0.6343, 0.59, 0.5332], ["O", 0.8087, 0.7398, 0.7631], ["O", 0.042, 0.1, 0.4731], ["B", 0.4494, 0.2637, 0.8211], ["O", 0.83, 0.2363, 0.6778], ["O", 0.4561, 0.2502, 0.9605], ["O", 0.3474, 0.8212, 0.5861], ["Mg", 0.2077, 0.0131, 0.8454], ["B", 0.423, 0.0728, 0.5562], ["B", 0.8914, 0.7896, 0.4651], ["Mg", 0.7858, 0.2144, 0.7629], ["O", 0.8929, 0.8878, 0.9754], ["O", 0.2384, 0.2302, 0.6062], ["O", 0.0477, 0.4021, 0.5738], ["O", 0.6177, 0.1998, 0.4532], ["O", 0.1592, 0.923, 0.8923], ["B", 0.8822, 0.2247, 0.8591], ["O", 0.8987, 0.0094, 0.6095], ["O", 0.58, 0.0518, 0.8563], ["O", 0.1404, 0.114, 0.4165], ["B", 0.6872, 0.2693, 0.6013], ["O", 0.3691, 0.8389, 0.9768], ["Mg", 0.3042, 0.1798, 0.5112], ["O", 0.1193, 0.9125, 0.646], ["B", 0.5941, 0.573, 0.6545], ["O", 0.6169, 0.3396, 0.8723], ["O", 0.8788, 0.874, 0.44], ["O", 0.8217, 0.7194, 0.6977], ["O", 0.111, 0.2667, 0.8978], ["O", 0.7402, 0.3568, 0.6155], ["O", 0.9821, 0.8144, 0.6801], ["B", 0.5308, 0.1497, 0.4672], ["O", 0.5151, 0.4905, 0.6558], ["O", 0.1613, 0.8258, 0.7027], ["Mg", 0.6872, 0.7854, 0.6693], ["B", 0.5369, 0.2136, 0.5673], ["B", 0.7671, 0.4388, 0.5451], ["O", 0.2772, 0.7163, 0.9341], ["O", 0.9871, 0.7796, 0.485], ["O", 0.6774, 0.2153, 0.7185], ["B", 0.3686, 0.7532, 0.9517], ["B", 0.741, 0.7673, 0.8915], ["O", 0.5274, 0.2254, 0.8031], ["O", 0.5812, 0.6769, 0.6632], ["O", 0.5144, 0.9651, 0.7834], ["B", 0.8227, 0.9476, 0.6213], ["O", 0.6909, 0.5997, 0.9671], ["O", 0.7554, 0.6749, 0.8217], ["B", 0.0673, 0.8557, 0.9056], ["Mg", 0.8759, 0.0306, 0.8814], ["O", 0.5565, 0.8781, 0.5349], ["O", 0.4799, 0.7661, 0.8451], ["B", 0.1282, 0.1361, 0.4526], ["B", 0.108, 0.4831, 0.5915], ["O", 0.2996, 0.8661, 0.7458], ["B", 0.0508, 0.6347, 0.641], ["O", 0.6595, 0.8458, 0.8888]]}, "definitions": "The barrier for holes is the channel's valence edge less the insulator's, and that for electrons is the insulator's conduction edge less the channel's. By our own rule, the glass's valence edge passes over one filled level for every 20 anions, which in oxides usually puts it 0.2 to 0.7 eV under the highest, and with nitrogen can put it further. Its conduction edge passes over up to as many empty levels that are spread over fewer than ten atoms.", "run_times": ["r²SCAN and HSE06 on the channel's crystal in our DFT code (8 atoms): 52 s on 16 vCPUs (AMD EPYC).", "melt, quench and vibrations of the glass with PET-MAD, 6 runs (132 atoms): 3,527 to 3,620 s each on 4 vCPUs (AMD EPYC).", "r²SCAN relaxation of the glass in our DFT code, 6 runs (132 atoms): 134 to 739 s each on 16 vCPUs (AMD EPYC, Intel Xeon).", "levels of the glass in our DFT code, once with HSE06 and twice with dielectric-dependent PBE0, 6 runs (132 atoms): 233 to 580 s each on 16 vCPUs (AMD EPYC, Intel Xeon).", "melt and quench of the insulator on the channel with PET-MAD, 10 runs (292 atoms): 1,295 to 1,854 s each on 16 vCPUs (AMD EPYC, Intel Xeon).", "r²SCAN relaxation of the stack in our DFT code, 10 runs (292 atoms): 366 to 967 s each on 16 vCPUs (AMD EPYC, Intel Xeon)."]}